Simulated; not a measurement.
{"formula": "Zr6ZnGa", "space_group": "Pm-3", "property": "Bader charges", "method": {"name": "r²SCAN, with Bader's analysis of the density", "program": "our DFT code", "known_error": "In our tests on over 100 crystals, our DFT code's and VASP's mean charges of an element differed by 0.01 e in the median, and by about 0.3 e at most, in perchlorates, where our DFT code's match a calculation with all the electrons."}, "notes": ["A Bader charge is not an oxidation state: in a salt it's usually smaller, and in an alloy it also counts how the atoms share the space.", "Our own script averages the atoms' charges, and gives any maximum of the density on a bond between two like atoms of a non-metal or metalloid to those atoms.", "Electrons between the atoms, as in an electride, count as an atom's unless the density has a maximum there."], "values": {"mean_charges_e": {"Zr": 0.52, "Zn": -1.48, "Ga": -1.63}, "mean_basin_volumes_Å3": {"Zr": 19.5, "Zn": 23.4, "Ga": 25.3}}, "structure": {"cell": {"a": 5.493}, "sites": [["Zr", "6f", 0.2494, 0, 0.5], ["Zn", "1a", 0, 0, 0], ["Ga", "1b", 0.5, 0.5, 0.5]], "relaxed_in": "r²SCAN", "starting_structure": "a calculated one from the Alexandria database"}, "ground_state": {"method": "r²SCAN", "program": "our DFT code", "energy_above_hull_meV_per_atom": 46, "magnetic_order": "none"}, "run_times": {"this_property": ["Our DFT code, r²SCAN single point with Bader charges (8 atoms, 9×9×9 k-mesh): 19 s on 4 vCPUs (AMD EPYC)."]}}